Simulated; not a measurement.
{"formula": "Sr3Fe2SnO9", "space_group": "P-3m1", "property": "electric field gradients and quadrupole couplings", "method": {"name": "r²SCAN+U (U = 2.5 eV on Fe)", "program": "dft", "known_error": "In our tests on 74 crystals, none a known magnet or with a U, 83 quadrupole couplings lay typically 10% from the measured ones, but small ones can be far off, and in four salts with nearly degenerate d orbitals Fe's Mössbauer splittings were mostly 1.6 to 3 times too large."}, "notes": ["The gradients are for atoms at rest. Vzz is the tensor's principal value of largest size. A coupling is the size of eQVzz/h, for the isotope's tabulated quadrupole moment Q (Stone, IAEA, INDC(NDS)-0833, 2021). A site's number counts its element's sites in the structure's order.", "Spin–orbit coupling is left out, which can move the gradients at and beside Sn. In our tests it moved some heavy elements' by next to nothing, and Bi's in Bi₂Se₃ by over half.", "The gradients are those of the magnetic state, whose order, uneven filling of the orbitals or slight distortion can give a site a gradient or an asymmetry that the structure's symmetry forbids. Where it makes a site's atoms differ, the largest is given. An NQR line leaves out the hyperfine field of that order, which would split it.", "The remaining notes are on the crystal's structure and ground state.", "r²SCAN+U can choose the wrong magnetic order, or give one to a crystal that really has none."], "caution": "Some of these results are doubtful; see the notes after them.", "structure": {"cell": {"a": 5.551, "c": 6.795}, "sites": [["Sr", "1a", 0, 0, 0], ["Sr", "2d", "1/3", "2/3", 0.3262], ["Fe", "2d", "1/3", "2/3", 0.837], ["Sn", "1b", 0, 0, 0.5], ["O", "3e", 0.5, 0, 0], ["O", "6i", 0.1706, 0.8294, 0.6744]], "relaxed_in": "r²SCAN+U (U = 2.5 eV on Fe)", "starting_structure": "a calculated one from the Alexandria database"}, "values": {"sites": {"Sr1": {"Vzz_1e21_V_per_m2": 0.15, "asymmetry": 0.0, "isotope": "87Sr", "quadrupole_coupling_size_MHz": 1.1, "highest_NQR_line_MHz": 0.184}, "Sr2": {"Vzz_1e21_V_per_m2": -0.01}, "Fe": {"Vzz_1e21_V_per_m2": 0.34, "asymmetry": 0.0}, "Sn": {"Vzz_1e21_V_per_m2": -0.94, "asymmetry": 0.0}, "O1": {"Vzz_1e21_V_per_m2": 14.5, "asymmetry": 0.02, "Vzz_axis": "towards a neighbouring Fe", "isotope": "17O", "quadrupole_coupling_size_MHz": 8.97, "highest_NQR_line_MHz": 2.69}, "O2": {"Vzz_1e21_V_per_m2": 10.5, "asymmetry": 0.01, "Vzz_axis": "along its bonds to Fe and Sn", "isotope": "17O", "quadrupole_coupling_size_MHz": 6.51, "highest_NQR_line_MHz": 1.95}}}, "ground_state": {"method": "r²SCAN+U", "program": "dft", "energy_above_hull_meV_per_atom": 38, "magnetic_order": "ferromagnetic"}, "notes_on_the_results": {"notes": ["By Löwdin's projections, O1's p orbital along the axis of Vzz holds 1.45 electrons, and the two across it 1.77 each on average; O2's p orbital along the axis of Vzz holds 1.52 electrons, and the two across it 1.77 each on average. These counts move charge from anions to cations, so they compare only between sites with like neighbours, and to about 0.03 electron. In our tests such counts followed large changes of a gradient, but not always those of about 10%.", "At Sr1, Sr2, Fe and Sn, a coarser mesh of k-points may change the gradient by up to a quarter, or by 0.04 × 10²¹ V/m² where it is small.", "At Sr2 the asymmetry comes out as 0.00, and 87Sr's coupling and highest NQR line as 0.066 and 0.011 MHz. Only Vzz is given as a value, and it shows only that the gradient is near zero, since in a metal so small a one may be mostly the k-mesh's noise.", "The remaining notes are on the crystal's structure and ground state.", "The Fe ions lie on a symmetry axis and, by a rough count from the net moment, may have their d level partly filled, and no run started from a Jahn–Teller distortion that alternates from ion to ion. So r²SCAN+U could have missed a gap that needs such a distortion, or an order of the orbitals or charges.", "The electrons with a U may settle in several states, and this is the lowest that a search found in this cell.", "The crystal comes out as a metal with its U, which suits insulators: a U favours moments, and an order of charges or orbitals that would open a gap can be missed."]}, "run_times": {"this_property": ["r²SCAN+U single point with electric field gradients, 2 runs (15 atoms, spin-polarised): 26 s (486 k-points) and 41 s (1,152 k-points) on 16 vCPUs (AMD EPYC).", "r²SCAN+U single point (15 atoms, 486 k-points, spin-polarised): 24 s on 16 vCPUs (AMD EPYC).", "Together these used 24 vCPU-minutes."]}}